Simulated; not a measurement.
{"material": "amorphous Al₀.₆P₀.₄O₁.₁₆N₀.₅ on 4H-SiC", "family": "amorphous insulators on GaN and silicon carbide", "design": {"channel": "4H-SiC", "host": "Al", "guest": "P", "share": 0.4, "nitrogen": 0.3}, "what": "one periodic stack of amorphous Al₀.₆P₀.₄O₁.₁₆N₀.₅ and 4H-SiC(0001), with two interfaces", "formula": "Al27C120H24N25O60P18Si120", "method": "Quenched from the melt with the learned potential PET-MAD, and partly relaxed in r²SCAN with the channel's inner planes held. The barriers use this stack's line-up, HSE06 edges for the channel, and dielectric-dependent PBE0 edges for the vibrating glass. The channel is two mirrored halves, whose backs are capped with hydrogen and face each other across a gap.", "check_against_measurements": {"summary": "Barriers for holes were compared with 18 photoemission values from three groups, mostly of simple oxides on GaN. A change of insulator within one group's values was 0.63 eV off, against 1.03 eV for predicting no change, but among the metal oxides alone it was hardly better than predicting no change. Barriers for electrons failed the same check (1.6 eV off, no better than no change), and oxynitrides, the interface's own dipole and the other properties are unchecked.", "properties": {"barrier for holes": {"bar": "missed, with an error in a change of 0.63 eV, where 0.5 was allowed and predicting no change gives 1.03", "least_change_taken_as_resolved": "0.65 eV"}}, "failed": {"barrier for electrons": "an error in a change of 1.63 eV, against a bar of 0.50 and 1.60 for predicting no change"}}, "known_limit": "Against 12 measured cases on GaN and SiC, ten of this method's conduction edges were within about 0.8 eV, as often high as low. MgO's was about 3 eV too low, and that of an oxide of Al and Ti 1.5 eV too high. So a change in the barrier for electrons between insulators was no better than predicting none.", "caveats": ["By our own rule, a cell is partly crystallised if its cations' strongest Bragg peak is over half a perfect crystal's. Glassy ones have 0.15 to 0.4 of it, and some lie between.", "The hybrid's gaps of these glasses can miss those of real films by about 2 eV either way. Silica's is 9.9 eV against a measured 8.9 (Afanas'ev and Stesmans, 2000), and MgO's barriers on GaN are 2.3 eV for holes and 0.1 for electrons, against a measured 1.2 and 2.8 (Supardan and colleagues, 2019)."], "against_photoemission": "This very pair wasn't compared. In the check's Al₂O₃ on 4H-SiC, the insulator's conduction edge over the channel's valence edge is 0.82 eV below one group's measured value, and the barrier for holes is 0.71 eV above one group's measured value. Nitrogen moves the valence edge, and this design may miss by another amount.", "quench_ps": 13.8, "partly_crystallised": false, "strongest_bragg_peak_of_the_cations": 0.219, "barriers_ev": {"electrons": 1.223, "holes": 2.384}, "r2scan_gap_at_one_k_point_ev": 1.962, "largest_force_left_ev_angstrom": 0.051, "structure_from_learned_potential": {"lattice_angstrom": [[9.228, 5.328, 0.0], [-9.228, 5.328, 0.0], [0.0, 0.0, 45.519]], "sites_fractional": [["Si", 0.0028, 0.5009, 0.6001], ["Si", 0.1607, 0.8326, 0.606], ["Si", 0.0077, 0.0093, 0.601], ["Si", 0.1675, 0.3404, 0.5995], ["Si", 0.3428, 0.6755, 0.6043], ["Si", 0.334, 0.1783, 0.6004], ["Si", 0.4984, 0.5042, 0.6006], ["Si", 0.6776, 0.8405, 0.601], ["Si", 0.5152, 0.0212, 0.6079], ["Si", 0.6652, 0.3435, 0.6013], ["Si", 0.8279, 0.67, 0.6012], ["Si", 0.8379, 0.1728, 0.6013], ["C", 0.1716, 0.6723, 0.59], ["C", 0.3361, 0.0047, 0.5931], ["C", 0.1682, 0.1735, 0.5862], ["C", 0.3344, 0.5078, 0.5877], ["C", 0.5092, 0.8475, 0.5916], ["C", 0.5001, 0.3392, 0.586], ["C", 0.6652, 0.6706, 0.5869], ["C", 0.8394, 0.0071, 0.5877], ["C", 0.6709, 0.1762, 0.5892], ["C", 0.837, 0.5069, 0.5882], ["C", 0.9997, 0.8376, 0.5885], ["C", 0.0009, 0.3374, 0.5864], ["Si", 0.1678, 0.668, 0.5476], ["Si", 0.3344, 0.0001, 0.5484], ["Si", 0.1669, 0.1676, 0.5457], ["Si", 0.3334, 0.5016, 0.5466], ["Si", 0.5016, 0.8368, 0.548], ["Si", 0.4998, 0.3342, 0.5458], ["Si", 0.6664, 0.6672, 0.5461], ["Si", 0.8345, 0.0009, 0.5464], ["Si", 0.6662, 0.1672, 0.5473], ["Si", 0.8339, 0.5012, 0.5466], ["Si", 0.0001, 0.8339, 0.5471], ["Si", 0.9999, 0.3339, 0.5457], ["C", 0.1667, 0.5, 0.533], ["C", 0.3333, 0.8333, 0.533], ["C", 0.1667, 1.0, 0.533], ["C", 0.3333, 0.3333, 0.533], ["C", 0.5, 0.6667, 0.533], ["C", 0.5, 0.1667, 0.533], ["C", 0.6667, 0.5, 0.533], ["C", 0.8333, 0.8333, 0.533], ["C", 0.6667, 1.0, 0.533], ["C", 0.8333, 0.3333, 0.533], ["C", 0.0, 0.6667, 0.533], ["C", 0.0, 0.1667, 0.533], ["Si", 0.1667, 0.5, 0.4914], ["Si", 0.3333, 0.8333, 0.4914], ["Si", 0.1667, 1.0, 0.4914], ["Si", 0.3333, 0.3333, 0.4914], ["Si", 0.5, 0.6667, 0.4914], ["Si", 0.5, 0.1667, 0.4914], ["Si", 0.6667, 0.5, 0.4914], ["Si", 0.8333, 0.8333, 0.4914], ["Si", 0.6667, 1.0, 0.4914], ["Si", 0.8333, 0.3333, 0.4914], ["Si", 0.0, 0.6667, 0.4914], ["Si", 0.0, 0.1667, 0.4914], ["C", 0.1667, 0.6667, 0.4776], ["C", 0.3333, 0.0, 0.4776], ["C", 0.1667, 0.1667, 0.4776], ["C", 0.3333, 0.5, 0.4776], ["C", 0.5, 0.8333, 0.4776], ["C", 0.5, 0.3333, 0.4776], ["C", 0.6667, 0.6667, 0.4776], ["C", 0.8333, 0.0, 0.4776], ["C", 0.6667, 0.1667, 0.4776], ["C", 0.8333, 0.5, 0.4776], ["C", 0.0, 0.8333, 0.4776], ["C", 0.0, 0.3333, 0.4776], ["Si", 0.1667, 0.6667, 0.4361], ["Si", 0.3333, 0.0, 0.4361], ["Si", 0.1667, 0.1667, 0.4361], ["Si", 0.3333, 0.5, 0.4361], ["Si", 0.5, 0.8333, 0.4361], ["Si", 0.5, 0.3333, 0.4361], ["Si", 0.6667, 0.6667, 0.4361], ["Si", 0.8333, 0.0, 0.4361], ["Si", 0.6667, 0.1667, 0.4361], ["Si", 0.8333, 0.5, 0.4361], ["Si", 0.0, 0.8333, 0.4361], ["Si", 0.0, 0.3333, 0.4361], ["C", 1.0, 0.5, 0.4224], ["C", 0.1667, 0.8333, 0.4224], ["C", 0.0, 0.0, 0.4224], ["C", 0.1667, 0.3333, 0.4224], ["C", 0.3333, 0.6667, 0.4224], ["C", 0.3333, 0.1667, 0.4224], ["C", 0.5, 0.5, 0.4224], ["C", 0.6667, 0.8333, 0.4224], ["C", 0.5, 1.0, 0.4224], ["C", 0.6667, 0.3333, 0.4224], ["C", 0.8333, 0.6667, 0.4224], ["C", 0.8333, 0.1667, 0.4224], ["Si", 1.0, 0.5, 0.3808], ["Si", 0.1667, 0.8333, 0.3808], ["Si", 0.0, 0.0, 0.3808], ["Si", 0.1667, 0.3333, 0.3808], ["Si", 0.3333, 0.6667, 0.3808], ["Si", 0.3333, 0.1667, 0.3808], ["Si", 0.5, 0.5, 0.3808], ["Si", 0.6667, 0.8333, 0.3808], ["Si", 0.5, 1.0, 0.3808], ["Si", 0.6667, 0.3333, 0.3808], ["Si", 0.8333, 0.6667, 0.3808], ["Si", 0.8333, 0.1667, 0.3808], ["C", 0.1667, 0.6667, 0.3669], ["C", 0.3333, 0.0, 0.3669], ["C", 0.1667, 0.1667, 0.3669], ["C", 0.3333, 0.5, 0.3669], ["C", 0.5, 0.8333, 0.3669], ["C", 0.5, 0.3333, 0.3669], ["C", 0.6667, 0.6667, 0.3669], ["C", 0.8333, 0.0, 0.3669], ["C", 0.6667, 0.1667, 0.3669], ["C", 0.8333, 0.5, 0.3669], ["C", 0.0, 0.8333, 0.3669], ["C", 0.0, 0.3333, 0.3669], ["H", 0.1667, 0.6667, 0.3434], ["H", 0.3333, 0.0, 0.3434], ["H", 0.1667, 0.1667, 0.3434], ["H", 0.3333, 0.5, 0.3434], ["H", 0.5, 0.8333, 0.3434], ["H", 0.5, 0.3333, 0.3434], ["H", 0.6667, 0.6667, 0.3434], ["H", 0.8333, 0.0, 0.3434], ["H", 0.6667, 0.1667, 0.3434], ["H", 0.8333, 0.5, 0.3434], ["H", 0.0, 0.8333, 0.3434], ["H", 0.0, 0.3333, 0.3434], ["Si", 0.9993, 0.4923, 0.0001], ["Si", 0.1698, 0.8354, 0.9984], ["Si", 0.9944, 0.0042, 0.9962], ["Si", 0.1649, 0.3363, 0.0008], ["Si", 0.3355, 0.6662, 0.001], ["Si", 0.3314, 0.1695, 0.0011], ["Si", 0.498, 0.4978, 0.0025], ["Si", 0.6631, 0.8297, 0.999], ["Si", 0.4971, 0.0012, 0.0002], ["Si", 0.6701, 0.3374, 0.9965], ["Si", 0.8283, 0.6649, 0.9978], ["Si", 0.823, 0.1567, 0.9995], ["C", 0.165, 0.6656, 0.0126], ["C", 0.3308, 0.0001, 0.0137], ["C", 0.1622, 0.167, 0.0134], ["C", 0.332, 0.4994, 0.0154], ["C", 0.4999, 0.8359, 0.0137], ["C", 0.5022, 0.333, 0.0141], ["C", 0.665, 0.6656, 0.0143], ["C", 0.8291, 0.9951, 0.0138], ["C", 0.6627, 0.1682, 0.0128], ["C", 0.8362, 0.5017, 0.0125], ["C", 0.0, 0.8355, 0.01], ["C", 0.9947, 0.327, 0.0141], ["Si", 0.1658, 0.6667, 0.0549], ["Si", 0.3328, 0.9998, 0.0553], ["Si", 0.165, 0.1664, 0.0549], ["Si", 0.3331, 0.4997, 0.0561], ["Si", 0.5008, 0.8343, 0.0552], ["Si", 0.5012, 0.3333, 0.0552], ["Si", 0.6669, 0.6669, 0.0554], ["Si", 0.8328, 0.9989, 0.0548], ["Si", 0.6658, 0.1673, 0.0546], ["Si", 0.8336, 0.5002, 0.0545], ["Si", 1.0, 0.834, 0.0538], ["Si", 0.9988, 0.3317, 0.0554], ["C", 0.1667, 0.5, 0.069], ["C", 0.3333, 0.8333, 0.069], ["C", 0.1667, 1.0, 0.069], ["C", 0.3333, 0.3333, 0.069], ["C", 0.5, 0.6667, 0.069], ["C", 0.5, 0.1667, 0.069], ["C", 0.6667, 0.5, 0.069], ["C", 0.8333, 0.8333, 0.069], ["C", 0.6667, 1.0, 0.069], ["C", 0.8333, 0.3333, 0.069], ["C", 0.0, 0.6667, 0.069], ["C", 0.0, 0.1667, 0.069], ["Si", 0.1667, 0.5, 0.1106], ["Si", 0.3333, 0.8333, 0.1106], ["Si", 0.1667, 1.0, 0.1106], ["Si", 0.3333, 0.3333, 0.1106], ["Si", 0.5, 0.6667, 0.1106], ["Si", 0.5, 0.1667, 0.1106], ["Si", 0.6667, 0.5, 0.1106], ["Si", 0.8333, 0.8333, 0.1106], ["Si", 0.6667, 1.0, 0.1106], ["Si", 0.8333, 0.3333, 0.1106], ["Si", 0.0, 0.6667, 0.1106], ["Si", 0.0, 0.1667, 0.1106], ["C", 0.1667, 0.6667, 0.1245], ["C", 0.3333, 0.0, 0.1245], ["C", 0.1667, 0.1667, 0.1245], ["C", 0.3333, 0.5, 0.1245], ["C", 0.5, 0.8333, 0.1245], ["C", 0.5, 0.3333, 0.1245], ["C", 0.6667, 0.6667, 0.1245], ["C", 0.8333, 0.0, 0.1245], ["C", 0.6667, 0.1667, 0.1245], ["C", 0.8333, 0.5, 0.1245], ["C", 0.0, 0.8333, 0.1245], ["C", 0.0, 0.3333, 0.1245], ["Si", 0.1667, 0.6667, 0.166], ["Si", 0.3333, 0.0, 0.166], ["Si", 0.1667, 0.1667, 0.166], ["Si", 0.3333, 0.5, 0.166], ["Si", 0.5, 0.8333, 0.166], ["Si", 0.5, 0.3333, 0.166], ["Si", 0.6667, 0.6667, 0.166], ["Si", 0.8333, 0.0, 0.166], ["Si", 0.6667, 0.1667, 0.166], ["Si", 0.8333, 0.5, 0.166], ["Si", 0.0, 0.8333, 0.166], ["Si", 0.0, 0.3333, 0.166], ["C", 1.0, 0.5, 0.1797], ["C", 0.1667, 0.8333, 0.1797], ["C", 0.0, 0.0, 0.1797], ["C", 0.1667, 0.3333, 0.1797], ["C", 0.3333, 0.6667, 0.1797], ["C", 0.3333, 0.1667, 0.1797], ["C", 0.5, 0.5, 0.1797], ["C", 0.6667, 0.8333, 0.1797], ["C", 0.5, 1.0, 0.1797], ["C", 0.6667, 0.3333, 0.1797], ["C", 0.8333, 0.6667, 0.1797], ["C", 0.8333, 0.1667, 0.1797], ["Si", 1.0, 0.5, 0.2213], ["Si", 0.1667, 0.8333, 0.2213], ["Si", 0.0, 0.0, 0.2213], ["Si", 0.1667, 0.3333, 0.2213], ["Si", 0.3333, 0.6667, 0.2213], ["Si", 0.3333, 0.1667, 0.2213], ["Si", 0.5, 0.5, 0.2213], ["Si", 0.6667, 0.8333, 0.2213], ["Si", 0.5, 1.0, 0.2213], ["Si", 0.6667, 0.3333, 0.2213], ["Si", 0.8333, 0.6667, 0.2213], ["Si", 0.8333, 0.1667, 0.2213], ["C", 0.1667, 0.6667, 0.2351], ["C", 0.3333, 0.0, 0.2351], ["C", 0.1667, 0.1667, 0.2351], ["C", 0.3333, 0.5, 0.2351], ["C", 0.5, 0.8333, 0.2351], ["C", 0.5, 0.3333, 0.2351], ["C", 0.6667, 0.6667, 0.2351], ["C", 0.8333, 0.0, 0.2351], ["C", 0.6667, 0.1667, 0.2351], ["C", 0.8333, 0.5, 0.2351], ["C", 0.0, 0.8333, 0.2351], ["C", 0.0, 0.3333, 0.2351], ["H", 0.1667, 0.6667, 0.2586], ["H", 0.3333, 0.0, 0.2586], ["H", 0.1667, 0.1667, 0.2586], ["H", 0.3333, 0.5, 0.2586], ["H", 0.5, 0.8333, 0.2586], ["H", 0.5, 0.3333, 0.2586], ["H", 0.6667, 0.6667, 0.2586], ["H", 0.8333, 0.0, 0.2586], ["H", 0.6667, 0.1667, 0.2586], ["H", 0.8333, 0.5, 0.2586], ["H", 0.0, 0.8333, 0.2586], ["H", 0.0, 0.3333, 0.2586], ["N", 0.103, 0.8561, 0.8293], ["N", 0.4282, 0.7985, 0.7016], ["Al", 0.172, 0.1968, 0.6575], ["O", 0.7918, 0.5255, 0.854], ["Al", 0.6245, 0.6501, 0.9447], ["Al", 0.722, 0.8264, 0.8117], ["O", 0.204, 0.851, 0.9609], ["N", 0.577, 0.4664, 0.7593], ["N", 0.3115, 0.5007, 0.793], ["N", 0.4919, 0.2155, 0.6816], ["Al", 0.4927, 0.353, 0.6544], ["Al", 0.9664, 0.6291, 0.6519], ["N", 0.067, 0.2599, 0.6858], ["Al", 0.3304, 0.3307, 0.9499], ["P", 0.6062, 0.1605, 0.6769], ["O", 0.8286, 0.16, 0.7956], ["Al", 0.747, 0.1486, 0.8308], ["P", 0.9115, 0.4785, 0.8418], ["N", 0.3227, 0.7974, 0.8183], ["Al", 0.504, 0.4576, 0.8948], ["O", 0.1095, 0.2349, 0.7831], ["P", 0.7535, 0.7494, 0.6587], ["P", 0.1399, 0.7472, 0.8128], ["N", 0.0174, 0.5841, 0.8181], ["P", 0.6826, 0.567, 0.8413], ["P", 0.4299, 0.9247, 0.8436], ["N", 0.8151, 0.7191, 0.744], ["N", 0.8092, 0.6571, 0.6392], ["O", 0.1631, 0.5372, 0.9202], ["Al", 0.4225, 0.1882, 0.8347], ["Al", 0.068, 0.9173, 0.6643], ["O", 0.98, 0.0179, 0.9608], ["O", 0.9625, 0.9956, 0.7331], ["O", 0.0399, 0.0308, 0.6371], ["O", 0.6156, 0.683, 0.6777], ["O", 0.0992, 0.2565, 0.8647], ["O", 0.3667, 0.6817, 0.6393], ["P", 0.1613, 0.9028, 0.8618], ["Al", 0.3568, 0.6617, 0.9293], ["O", 0.3411, 0.6643, 0.9662], ["O", 0.4786, 0.6087, 0.9161], ["N", 0.5505, 0.0686, 0.8259], ["Al", 0.8355, 0.2794, 0.7649], ["O", 0.6405, 0.3518, 0.6358], ["Al", 0.9971, 0.1713, 0.7228], ["O", 0.6847, 0.4868, 0.7068], ["O", 0.3724, 0.1755, 0.7325], ["O", 0.6064, 0.0698, 0.7025], ["N", 0.3483, 0.3344, 0.6874], ["O", 0.844, 0.9174, 0.7808], ["O", 0.2692, 0.2178, 0.8326], ["O", 0.5959, 0.5847, 0.8656], ["O", 0.8591, 0.1889, 0.7361], ["O", 0.7169, 0.8427, 0.6367], ["O", 0.477, 0.9972, 0.9631], ["P", 0.813, 0.4483, 0.7027], ["P", 0.2292, 0.3724, 0.7012], ["Al", 0.0419, 0.5966, 0.8997], ["O", 0.4774, 0.2835, 0.8705], ["P", 0.074, 0.3925, 0.9426], ["O", 0.4931, 0.9193, 0.7653], ["P", 0.8239, 0.8705, 0.746], ["O", 0.7993, 0.1312, 0.9649], ["Al", 0.8708, 0.0655, 0.9383], ["O", 0.7721, 0.9546, 0.908], ["O", 0.56, 0.7151, 0.7937], ["O", 0.1542, 0.6603, 0.7228], ["N", 0.0425, 0.4318, 0.7699], ["O", 0.3279, 0.2124, 0.6354], ["Al", 0.5002, 0.2684, 0.7607], ["N", 0.9793, 0.2631, 0.9212], ["O", 0.941, 0.5802, 0.6886], ["Al", 0.698, 0.9645, 0.8756], ["O", 0.5716, 0.4575, 0.8187], ["N", 0.1191, 0.8049, 0.6426], ["O", 0.8927, 0.5408, 0.922], ["O", 0.1401, 0.7545, 0.7781], ["Al", 0.4011, 0.7312, 0.7854], ["O", 0.7924, 0.1566, 0.8684], ["P", 0.3433, 0.1788, 0.6993], ["N", 0.1915, 0.0646, 0.6867], ["P", 0.1286, 0.144, 0.8506], ["O", 0.65, 0.8072, 0.9634], ["N", 0.6898, 0.3573, 0.9595], ["O", 0.1466, 0.3309, 0.6355], ["P", 0.7258, 0.5508, 0.7414], ["N", 0.8471, 0.4832, 0.7405], ["O", 0.3451, 0.0419, 0.9216], ["Al", 0.9499, 0.0953, 0.7969], ["O", 0.775, 0.7088, 0.825], ["N", 0.7948, 0.6499, 0.9606], ["O", 0.4851, 0.4907, 0.9659], ["O", 0.6517, 0.5146, 0.9194], ["O", 0.8848, 0.842, 0.6785], ["N", 0.9854, 0.4613, 0.8704], ["Al", 0.5615, 0.9271, 0.7275], ["N", 0.3403, 0.9961, 0.8586], ["Al", 0.5171, 0.0677, 0.7868], ["P", 0.3008, 0.6674, 0.7185], ["O", 0.8501, 0.1772, 0.6365], ["O", 0.9927, 0.4849, 0.6374], ["O", 0.493, 0.4992, 0.636], ["O", 0.1117, 0.7756, 0.8841], ["P", 0.7629, 0.5043, 0.9426], ["O", 0.502, 0.8755, 0.8666], ["O", 0.3472, 0.3109, 0.9122], ["O", 0.0022, 0.0526, 0.8296], ["O", 0.3477, 0.6517, 0.7496], ["Al", 0.4963, 0.5235, 0.7903], ["N", 0.1788, 0.3568, 0.9621], ["O", 0.3285, 0.1838, 0.9659], ["O", 0.4191, 0.1663, 0.7932], ["O", 0.3596, 0.8243, 0.9209], ["N", 0.7769, 0.3123, 0.6817], ["O", 0.0086, 0.4626, 0.9638], ["Al", 0.3377, 0.1533, 0.8947], ["O", 0.1871, 0.3173, 0.7332], ["O", 0.6403, 0.219, 0.7644], ["N", 0.1444, 0.0392, 0.8753], ["O", 0.8043, 0.3384, 0.826], ["O", 0.6913, 0.8721, 0.7345], ["N", 0.2868, 0.5389, 0.6959], ["Al", 0.9777, 0.3208, 0.6569], ["P", 0.3463, 0.93, 0.9418], ["Al", 0.0487, 0.5974, 0.7553], ["O", 0.7281, 0.9512, 0.8359], ["Al", 0.9641, 0.2859, 0.8824], ["O", 0.5622, 0.0684, 0.6465], ["P", 0.1607, 0.3963, 0.7801], ["Al", 0.4448, 0.6809, 0.6727]]}, "structure_after_r2scan": {"lattice_angstrom": [[9.228, 5.328, 0.0], [-9.228, 5.328, 0.0], [0.0, 0.0, 45.519]], "sites_fractional": [["Si", 0.0024, 0.4953, 0.6004], ["Si", 0.1584, 0.826, 0.6062], ["Si", 0.006, 0.0038, 0.6007], ["Si", 0.1675, 0.3354, 0.5996], ["Si", 0.341, 0.6702, 0.6043], ["Si", 0.3333, 0.172, 0.6003], ["Si", 0.4965, 0.4983, 0.6013], ["Si", 0.6756, 0.8356, 0.6013], ["Si", 0.5135, 0.0143, 0.6073], ["Si", 0.6643, 0.3378, 0.6017], ["Si", 0.8266, 0.6658, 0.6013], ["Si", 0.8365, 0.1672, 0.6013], ["C", 0.1705, 0.6672, 0.5901], ["C", 0.3348, 0.9994, 0.5931], ["C", 0.1678, 0.169, 0.5863], ["C", 0.3339, 0.5032, 0.5879], ["C", 0.5076, 0.8424, 0.5916], ["C", 0.4996, 0.3347, 0.5864], ["C", 0.6631, 0.6657, 0.5873], ["C", 0.8376, 0.0019, 0.5878], ["C", 0.6701, 0.1716, 0.5892], ["C", 0.8363, 0.5025, 0.5887], ["C", 0.9987, 0.8332, 0.5885], ["C", 0.0006, 0.3326, 0.5866], ["Si", 0.1676, 0.667, 0.5476], ["Si", 0.334, 0.9991, 0.5483], ["Si", 0.1668, 0.167, 0.5458], ["Si", 0.3334, 0.5007, 0.5466], ["Si", 0.5014, 0.8358, 0.548], ["Si", 0.4997, 0.3336, 0.546], ["Si", 0.6659, 0.6663, 0.5463], ["Si", 0.8342, 0.0001, 0.5465], ["Si", 0.6663, 0.1668, 0.5473], ["Si", 0.8339, 0.5005, 0.5468], ["Si", 0.9998, 0.8331, 0.547], ["Si", 1.0, 0.3332, 0.5458], ["C", 0.1667, 0.5, 0.533], ["C", 0.3333, 0.8333, 0.533], ["C", 0.1667, 1.0, 0.533], ["C", 0.3333, 0.3333, 0.533], ["C", 0.5, 0.6667, 0.533], ["C", 0.5, 0.1667, 0.533], ["C", 0.6667, 0.5, 0.533], ["C", 0.8333, 0.8333, 0.533], ["C", 0.6667, 1.0, 0.533], ["C", 0.8333, 0.3333, 0.533], ["C", 0.0, 0.6667, 0.533], ["C", 0.0, 0.1667, 0.533], ["Si", 0.1667, 0.5, 0.4914], ["Si", 0.3333, 0.8333, 0.4914], ["Si", 0.1667, 1.0, 0.4914], ["Si", 0.3333, 0.3333, 0.4914], ["Si", 0.5, 0.6667, 0.4914], ["Si", 0.5, 0.1667, 0.4914], ["Si", 0.6667, 0.5, 0.4914], ["Si", 0.8333, 0.8333, 0.4914], ["Si", 0.6667, 1.0, 0.4914], ["Si", 0.8333, 0.3333, 0.4914], ["Si", 0.0, 0.6667, 0.4914], ["Si", 0.0, 0.1667, 0.4914], ["C", 0.1667, 0.6667, 0.4776], ["C", 0.3333, 0.0, 0.4776], ["C", 0.1667, 0.1667, 0.4776], ["C", 0.3333, 0.5, 0.4776], ["C", 0.5, 0.8333, 0.4776], ["C", 0.5, 0.3333, 0.4776], ["C", 0.6667, 0.6667, 0.4776], ["C", 0.8333, 0.0, 0.4776], ["C", 0.6667, 0.1667, 0.4776], ["C", 0.8333, 0.5, 0.4776], ["C", 0.0, 0.8333, 0.4776], ["C", 0.0, 0.3333, 0.4776], ["Si", 0.1667, 0.6667, 0.4361], ["Si", 0.3333, 0.0, 0.4361], ["Si", 0.1667, 0.1667, 0.4361], ["Si", 0.3333, 0.5, 0.4361], ["Si", 0.5, 0.8333, 0.4361], ["Si", 0.5, 0.3333, 0.4361], ["Si", 0.6667, 0.6667, 0.4361], ["Si", 0.8333, 0.0, 0.4361], ["Si", 0.6667, 0.1667, 0.4361], ["Si", 0.8333, 0.5, 0.4361], ["Si", 0.0, 0.8333, 0.4361], ["Si", 0.0, 0.3333, 0.4361], ["C", 1.0, 0.5, 0.4224], ["C", 0.1667, 0.8333, 0.4224], ["C", 0.0, 0.0, 0.4224], ["C", 0.1667, 0.3333, 0.4224], ["C", 0.3333, 0.6667, 0.4224], ["C", 0.3333, 0.1667, 0.4224], ["C", 0.5, 0.5, 0.4224], ["C", 0.6667, 0.8333, 0.4224], ["C", 0.5, 1.0, 0.4224], ["C", 0.6667, 0.3333, 0.4224], ["C", 0.8333, 0.6667, 0.4224], ["C", 0.8333, 0.1667, 0.4224], ["Si", 1.0, 0.5, 0.3808], ["Si", 0.1667, 0.8333, 0.3808], ["Si", 0.0, 0.0, 0.3808], ["Si", 0.1667, 0.3333, 0.3808], ["Si", 0.3333, 0.6667, 0.3808], ["Si", 0.3333, 0.1667, 0.3808], ["Si", 0.5, 0.5, 0.3808], ["Si", 0.6667, 0.8333, 0.3808], ["Si", 0.5, 1.0, 0.3808], ["Si", 0.6667, 0.3333, 0.3808], ["Si", 0.8333, 0.6667, 0.3808], ["Si", 0.8333, 0.1667, 0.3808], ["C", 0.1667, 0.6667, 0.3669], ["C", 0.3333, 0.0, 0.3669], ["C", 0.1667, 0.1667, 0.3669], ["C", 0.3333, 0.5, 0.3669], ["C", 0.5, 0.8333, 0.3669], ["C", 0.5, 0.3333, 0.3669], ["C", 0.6667, 0.6667, 0.3669], ["C", 0.8333, 0.0, 0.3669], ["C", 0.6667, 0.1667, 0.3669], ["C", 0.8333, 0.5, 0.3669], ["C", 0.0, 0.8333, 0.3669], ["C", 0.0, 0.3333, 0.3669], ["H", 0.1667, 0.6667, 0.3434], ["H", 0.3333, 0.0, 0.3434], ["H", 0.1667, 0.1667, 0.3434], ["H", 0.3333, 0.5, 0.3434], ["H", 0.5, 0.8333, 0.3434], ["H", 0.5, 0.3333, 0.3434], ["H", 0.6667, 0.6667, 0.3434], ["H", 0.8333, 0.0, 0.3434], ["H", 0.6667, 0.1667, 0.3434], ["H", 0.8333, 0.5, 0.3434], ["H", 0.0, 0.8333, 0.3434], ["H", 0.0, 0.3333, 0.3434], ["Si", 0.999, 0.4892, 1.0], ["Si", 0.1694, 0.834, 0.9991], ["Si", 0.9942, 0.0014, 0.9972], ["Si", 0.165, 0.3335, 0.0011], ["Si", 0.3347, 0.6645, 0.0013], ["Si", 0.3312, 0.1676, 0.0014], ["Si", 0.4973, 0.4965, 0.0026], ["Si", 0.6635, 0.8291, 0.0001], ["Si", 0.4967, 0.9994, 0.0005], ["Si", 0.669, 0.3358, 0.9969], ["Si", 0.8294, 0.6634, 0.9986], ["Si", 0.8222, 0.1543, 0.9999], ["C", 0.1642, 0.6635, 0.0125], ["C", 0.3309, 0.999, 0.0139], ["C", 0.1624, 0.1649, 0.0137], ["C", 0.3317, 0.498, 0.0154], ["C", 0.4992, 0.8343, 0.0139], ["C", 0.5016, 0.3319, 0.0142], ["C", 0.665, 0.664, 0.0145], ["C", 0.8293, 0.9939, 0.0144], ["C", 0.6623, 0.1667, 0.0129], ["C", 0.8364, 0.4995, 0.0126], ["C", 0.0, 0.8336, 0.0106], ["C", 0.9945, 0.3246, 0.0141], ["Si", 0.1655, 0.6661, 0.0549], ["Si", 0.3328, 0.9998, 0.0554], ["Si", 0.165, 0.1661, 0.0551], ["Si", 0.333, 0.4994, 0.056], ["Si", 0.5006, 0.834, 0.0553], ["Si", 0.501, 0.3331, 0.0553], ["Si", 0.6667, 0.6664, 0.0555], ["Si", 0.8328, 0.9987, 0.0552], ["Si", 0.6656, 0.167, 0.0547], ["Si", 0.8339, 0.4998, 0.0545], ["Si", 0.0, 0.8336, 0.054], ["Si", 0.9987, 0.3311, 0.0554], ["C", 0.1667, 0.5, 0.069], ["C", 0.3333, 0.8333, 0.069], ["C", 0.1667, 1.0, 0.069], ["C", 0.3333, 0.3333, 0.069], ["C", 0.5, 0.6667, 0.069], ["C", 0.5, 0.1667, 0.069], ["C", 0.6667, 0.5, 0.069], ["C", 0.8333, 0.8333, 0.069], ["C", 0.6667, 1.0, 0.069], ["C", 0.8333, 0.3333, 0.069], ["C", 0.0, 0.6667, 0.069], ["C", 0.0, 0.1667, 0.069], ["Si", 0.1667, 0.5, 0.1106], ["Si", 0.3333, 0.8333, 0.1106], ["Si", 0.1667, 1.0, 0.1106], ["Si", 0.3333, 0.3333, 0.1106], ["Si", 0.5, 0.6667, 0.1106], ["Si", 0.5, 0.1667, 0.1106], ["Si", 0.6667, 0.5, 0.1106], ["Si", 0.8333, 0.8333, 0.1106], ["Si", 0.6667, 1.0, 0.1106], ["Si", 0.8333, 0.3333, 0.1106], ["Si", 0.0, 0.6667, 0.1106], ["Si", 0.0, 0.1667, 0.1106], ["C", 0.1667, 0.6667, 0.1245], ["C", 0.3333, 0.0, 0.1245], ["C", 0.1667, 0.1667, 0.1245], ["C", 0.3333, 0.5, 0.1245], ["C", 0.5, 0.8333, 0.1245], ["C", 0.5, 0.3333, 0.1245], ["C", 0.6667, 0.6667, 0.1245], ["C", 0.8333, 0.0, 0.1245], ["C", 0.6667, 0.1667, 0.1245], ["C", 0.8333, 0.5, 0.1245], ["C", 0.0, 0.8333, 0.1245], ["C", 0.0, 0.3333, 0.1245], ["Si", 0.1667, 0.6667, 0.166], ["Si", 0.3333, 0.0, 0.166], ["Si", 0.1667, 0.1667, 0.166], ["Si", 0.3333, 0.5, 0.166], ["Si", 0.5, 0.8333, 0.166], ["Si", 0.5, 0.3333, 0.166], ["Si", 0.6667, 0.6667, 0.166], ["Si", 0.8333, 0.0, 0.166], ["Si", 0.6667, 0.1667, 0.166], ["Si", 0.8333, 0.5, 0.166], ["Si", 0.0, 0.8333, 0.166], ["Si", 0.0, 0.3333, 0.166], ["C", 1.0, 0.5, 0.1797], ["C", 0.1667, 0.8333, 0.1797], ["C", 0.0, 0.0, 0.1797], ["C", 0.1667, 0.3333, 0.1797], ["C", 0.3333, 0.6667, 0.1797], ["C", 0.3333, 0.1667, 0.1797], ["C", 0.5, 0.5, 0.1797], ["C", 0.6667, 0.8333, 0.1797], ["C", 0.5, 1.0, 0.1797], ["C", 0.6667, 0.3333, 0.1797], ["C", 0.8333, 0.6667, 0.1797], ["C", 0.8333, 0.1667, 0.1797], ["Si", 1.0, 0.5, 0.2213], ["Si", 0.1667, 0.8333, 0.2213], ["Si", 0.0, 0.0, 0.2213], ["Si", 0.1667, 0.3333, 0.2213], ["Si", 0.3333, 0.6667, 0.2213], ["Si", 0.3333, 0.1667, 0.2213], ["Si", 0.5, 0.5, 0.2213], ["Si", 0.6667, 0.8333, 0.2213], ["Si", 0.5, 1.0, 0.2213], ["Si", 0.6667, 0.3333, 0.2213], ["Si", 0.8333, 0.6667, 0.2213], ["Si", 0.8333, 0.1667, 0.2213], ["C", 0.1667, 0.6667, 0.2351], ["C", 0.3333, 0.0, 0.2351], ["C", 0.1667, 0.1667, 0.2351], ["C", 0.3333, 0.5, 0.2351], ["C", 0.5, 0.8333, 0.2351], ["C", 0.5, 0.3333, 0.2351], ["C", 0.6667, 0.6667, 0.2351], ["C", 0.8333, 0.0, 0.2351], ["C", 0.6667, 0.1667, 0.2351], ["C", 0.8333, 0.5, 0.2351], ["C", 0.0, 0.8333, 0.2351], ["C", 0.0, 0.3333, 0.2351], ["H", 0.1667, 0.6667, 0.2586], ["H", 0.3333, 0.0, 0.2586], ["H", 0.1667, 0.1667, 0.2586], ["H", 0.3333, 0.5, 0.2586], ["H", 0.5, 0.8333, 0.2586], ["H", 0.5, 0.3333, 0.2586], ["H", 0.6667, 0.6667, 0.2586], ["H", 0.8333, 0.0, 0.2586], ["H", 0.6667, 0.1667, 0.2586], ["H", 0.8333, 0.5, 0.2586], ["H", 0.0, 0.8333, 0.2586], ["H", 0.0, 0.3333, 0.2586], ["N", 0.0944, 0.8237, 0.8292], ["N", 0.4154, 0.7746, 0.702], ["Al", 0.1704, 0.1828, 0.6568], ["O", 0.772, 0.4838, 0.8539], ["Al", 0.631, 0.6546, 0.946], ["Al", 0.7108, 0.7896, 0.8123], ["O", 0.2024, 0.8499, 0.9615], ["N", 0.5699, 0.4358, 0.7599], ["N", 0.2991, 0.4655, 0.7921], ["N", 0.4858, 0.1935, 0.6811], ["Al", 0.4901, 0.3397, 0.6548], ["Al", 0.9597, 0.6157, 0.6518], ["N", 0.0633, 0.2402, 0.6855], ["Al", 0.3323, 0.3273, 0.9498], ["P", 0.6024, 0.1413, 0.6765], ["O", 0.8227, 0.122, 0.7959], ["Al", 0.7406, 0.11, 0.8311], ["P", 0.8968, 0.4419, 0.842], ["N", 0.3085, 0.7552, 0.8179], ["Al", 0.5035, 0.4757, 0.8979], ["O", 0.0996, 0.2009, 0.782], ["P", 0.7492, 0.7419, 0.6587], ["P", 0.1271, 0.7117, 0.8128], ["N", 0.002, 0.5503, 0.8186], ["P", 0.6667, 0.5281, 0.8406], ["P", 0.4219, 0.8855, 0.8423], ["N", 0.8015, 0.6907, 0.7436], ["N", 0.8052, 0.6499, 0.6395], ["O", 0.159, 0.5243, 0.9198], ["Al", 0.4077, 0.1554, 0.8344], ["Al", 0.0609, 0.9038, 0.664], ["O", 0.9786, 0.0119, 0.9619], ["O", 0.955, 0.9681, 0.734], ["O", 0.0375, 0.0202, 0.637], ["O", 0.6121, 0.6739, 0.6779], ["O", 0.0882, 0.2234, 0.8653], ["O", 0.3627, 0.6731, 0.6394], ["P", 0.1605, 0.8762, 0.8612], ["Al", 0.3498, 0.6571, 0.9298], ["O", 0.3397, 0.6606, 0.9665], ["O", 0.4796, 0.6139, 0.9166], ["N", 0.5469, 0.0184, 0.824], ["Al", 0.8284, 0.2383, 0.7655], ["O", 0.6399, 0.3434, 0.6364], ["Al", 0.9906, 0.1417, 0.7217], ["O", 0.6713, 0.4617, 0.7062], ["O", 0.3697, 0.1491, 0.7322], ["O", 0.6008, 0.0441, 0.7009], ["N", 0.3482, 0.3161, 0.6888], ["O", 0.8322, 0.8824, 0.7811], ["O", 0.2597, 0.1926, 0.8317], ["O", 0.5854, 0.5584, 0.8645], ["O", 0.8518, 0.1563, 0.7355], ["O", 0.7135, 0.8363, 0.6372], ["O", 0.4747, 0.9937, 0.9634], ["P", 0.8031, 0.4283, 0.702], ["P", 0.2244, 0.35, 0.7012], ["Al", 0.0322, 0.5724, 0.899], ["O", 0.4733, 0.2445, 0.8684], ["P", 0.0707, 0.3805, 0.9427], ["O", 0.4812, 0.8875, 0.7642], ["P", 0.8133, 0.8426, 0.746], ["O", 0.7956, 0.1238, 0.9655], ["Al", 0.863, 0.0501, 0.9397], ["O", 0.7652, 0.932, 0.9098], ["O", 0.5476, 0.6823, 0.7941], ["O", 0.14, 0.6233, 0.7228], ["N", 0.0281, 0.3965, 0.7702], ["O", 0.3265, 0.2014, 0.6356], ["Al", 0.4969, 0.238, 0.761], ["N", 0.9754, 0.2481, 0.922], ["O", 0.9279, 0.5629, 0.6881], ["Al", 0.689, 0.9309, 0.8766], ["O", 0.5516, 0.4196, 0.8189], ["N", 0.1128, 0.7917, 0.6427], ["O", 0.8887, 0.5321, 0.9218], ["O", 0.1251, 0.7173, 0.7782], ["Al", 0.3887, 0.6973, 0.7849], ["O", 0.784, 0.1228, 0.8688], ["P", 0.34, 0.1581, 0.6993], ["N", 0.1855, 0.0482, 0.6869], ["P", 0.122, 0.1155, 0.8503], ["O", 0.6547, 0.8096, 0.9644], ["N", 0.6878, 0.3563, 0.9599], ["O", 0.1481, 0.3222, 0.6358], ["P", 0.7141, 0.5232, 0.7408], ["N", 0.8359, 0.4603, 0.7393], ["O", 0.3434, 0.0385, 0.9221], ["Al", 0.9452, 0.0592, 0.7966], ["O", 0.7616, 0.6666, 0.8234], ["N", 0.7973, 0.6475, 0.9613], ["O", 0.4854, 0.4907, 0.9657], ["O", 0.6539, 0.52, 0.92], ["O", 0.8796, 0.8347, 0.6788], ["N", 0.9711, 0.4297, 0.871], ["Al", 0.554, 0.9035, 0.7268], ["N", 0.3361, 0.9615, 0.8563], ["Al", 0.511, 0.0343, 0.7864], ["P", 0.2906, 0.6403, 0.7184], ["O", 0.8499, 0.1684, 0.6365], ["O", 0.9915, 0.4742, 0.6378], ["O", 0.4875, 0.4867, 0.6369], ["O", 0.1085, 0.7509, 0.8839], ["P", 0.7629, 0.5025, 0.9428], ["O", 0.491, 0.8373, 0.8665], ["O", 0.3546, 0.3116, 0.9114], ["O", 0.996, 0.0206, 0.8296], ["O", 0.3358, 0.6195, 0.7491], ["Al", 0.4839, 0.4906, 0.7901], ["N", 0.1797, 0.3517, 0.9622], ["O", 0.3292, 0.1819, 0.9662], ["O", 0.4158, 0.1343, 0.7935], ["O", 0.3545, 0.8194, 0.9216], ["N", 0.7693, 0.2918, 0.6821], ["O", 0.0061, 0.4526, 0.9636], ["Al", 0.3401, 0.1482, 0.8946], ["O", 0.1793, 0.2927, 0.7331], ["O", 0.6372, 0.1884, 0.7647], ["N", 0.1472, 0.0158, 0.8746], ["O", 0.7944, 0.2999, 0.8263], ["O", 0.6823, 0.8472, 0.7346], ["N", 0.2822, 0.5158, 0.6954], ["Al", 0.9826, 0.3095, 0.6561], ["P", 0.3433, 0.9264, 0.9423], ["Al", 0.0339, 0.562, 0.7552], ["O", 0.7244, 0.9112, 0.838], ["Al", 0.9541, 0.2557, 0.883], ["O", 0.5608, 0.0545, 0.6457], ["P", 0.1496, 0.362, 0.7789], ["Al", 0.4377, 0.6631, 0.6723]]}, "definitions": "The barrier for holes is the channel's valence edge less the insulator's, and that for electrons is the insulator's conduction edge less the channel's. By our own rule, the glass's valence edge passes over one filled level for every 20 anions, which in oxides usually puts it 0.2 to 0.7 eV under the highest, and with nitrogen can put it further. Its conduction edge passes over up to as many empty levels that are spread over fewer than ten atoms.", "run_times": ["r²SCAN and HSE06 on the channel's crystal (8 atoms): 8 s on 16 vCPUs (Intel Xeon).", "melt, quench and vibrations of the glass with PET-MAD, 6 runs (119 atoms): 1,850 to 2,402 s each on 4 vCPUs (AMD EPYC).", "r²SCAN relaxation of the glass in the DFT code, with no result: 1,349 s on 16 vCPUs (Intel Xeon).", "r²SCAN relaxation of the glass in the DFT code, 5 runs (119 atoms): 199 to 255 s each on 16 vCPUs (AMD EPYC, Intel Xeon).", "levels of the glass in the DFT code, once with HSE06 and twice with dielectric-dependent PBE0, 5 runs (119 atoms): 127 to 495 s each on 16 vCPUs (AMD EPYC, Intel Xeon).", "melt and quench of the insulator on the channel with PET-MAD, 10 runs (298 atoms): 1,329 to 3,364 s each on 16 vCPUs (AMD EPYC).", "r²SCAN relaxation of the stack in the DFT code, 10 runs (394 atoms): 224 to 762 s each on 16 vCPUs (AMD EPYC, Intel Xeon)."]}